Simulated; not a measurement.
{"formula": "Ba3Al2P4", "space_group": "C2/c", "property": "Bader charges", "method": {"name": "r²SCAN+rVV10, with Bader's analysis of the density", "program": "our DFT code", "known_error": "In our tests on over 100 crystals, our DFT code's and VASP's mean charges of an element differed by 0.01 e in the median, and by about 0.3 e at most, in perchlorates, where our DFT code's match a calculation with all the electrons."}, "notes": ["A Bader charge is not an oxidation state: in a salt it's usually smaller, and in an alloy it also counts how the atoms share the space.", "Our own script averages the atoms' charges, and gives any maximum of the density on a bond between two like atoms of a non-metal or metalloid to those atoms.", "The remaining notes are on the crystal's structure and ground state.", "The gap in r²SCAN+rVV10 is typically 20 to 30% too narrow, by our tests."], "caution": "The crystal's structure or ground state is in some doubt; see the notes after the results.", "structure": {"cell": {"a": 13.599, "b": 10.476, "c": 6.998, "beta": 94.86}, "sites": [["Ba", "4e", 0, 0.1005, 0.25], ["Ba", "8f", 0.1282, 0.3703, 0.571], ["Al", "8f", 0.2061, 0.1228, 0.9338], ["P", "8f", 0.1222, 0.3141, 0.0275], ["P", "8f", 0.1689, 0.07, 0.6012]], "relaxed_in": "r²SCAN+rVV10", "starting_structure": "a calculated one from the Open Quantum Materials Database"}, "values": {"mean_charges_e": {"Ba": 1.36, "Al": 2.1, "P": -2.07}, "mean_basin_volumes_Å3": {"Ba": 28.2, "Al": 6.8, "P": 37.6}}, "ground_state": {"method": "r²SCAN+rVV10", "program": "our DFT code", "energy_above_hull_meV_per_atom": 12, "magnetic_order": "none"}, "notes_on_the_results": {"notes": ["The remaining notes are on the crystal's structure and ground state.", "The crystal lies 12 meV per atom above another structure of this formula, one from the Materials Project in space group Pnma."]}, "run_times": {"this_property": ["Our DFT code, r²SCAN+rVV10 single point with Bader charges (18 atoms, 90 k-points): 15 s on 16 vCPUs (AMD EPYC)."]}}